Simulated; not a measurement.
{"formula": "YCu", "space_group": "Pm-3m", "property": "cell", "units": {"volume": "Å³ per atom", "a": "Å"}, "notes": ["A calculated cell leaves out zero-point and thermal expansion, unless its method names them.", "The starting structure is a calculated one from the Materials Project, with 2 atoms in the primitive cell.", "A method without structure_from relaxed the crystal itself. Its time sums all of its runs on this crystal, with any search of magnetic orders. A method with structure_from starts from that ground state, whose runs its time leaves out, and so does one with relaxed_again_from, which then relaxes the crystal by its own method. Runs on elements and free atoms, which many crystals share, are mostly left out too. Machines differ, so like runs' times can differ severalfold. K-points are counted before symmetry."], "calculated": {"learned potentials": [{"method": "MACE-MPA-0 (a learned potential that was trained on PBE), at its own relaxed structure and not DFT's", "program": "UPET 0.3.1; MACE 0.3.16; ASE 3.30", "calculation": "a look by learned potentials", "values": {"volume": 21.34}, "vCPU_hours": 0.63, "longest_run": "The learned potentials MACE-MPA-0, PET-MAD, PET-OMat and PET-OMATPES, relaxation in each (16 atoms): 46 s on 4 vCPUs (AMD EPYC)", "time_is_shared_with": ["PET-MAD", "PET-OMATPES", "PET-OMat"]}, {"method": "PET-MAD (a learned potential that was trained on r²SCAN), at its own relaxed structure and not DFT's", "program": "UPET 0.3.1; MACE 0.3.16; ASE 3.30", "calculation": "a look by learned potentials", "values": {"volume": 20.77}, "vCPU_hours": 0.63, "longest_run": "The learned potentials MACE-MPA-0, PET-MAD, PET-OMat and PET-OMATPES, relaxation in each (16 atoms): 46 s on 4 vCPUs (AMD EPYC)", "time_is_shared_with": ["PET-OMATPES", "PET-OMat", "MACE-MPA-0"]}, {"method": "PET-OMat (a learned potential that was trained on PBE), at its own relaxed structure and not DFT's", "program": "UPET 0.3.1; MACE 0.3.16; ASE 3.30", "calculation": "a look by learned potentials", "values": {"volume": 20.91}, "vCPU_hours": 0.63, "longest_run": "The learned potentials MACE-MPA-0, PET-MAD, PET-OMat and PET-OMATPES, relaxation in each (16 atoms): 46 s on 4 vCPUs (AMD EPYC)", "time_is_shared_with": ["PET-MAD", "PET-OMATPES", "MACE-MPA-0"]}, {"method": "PET-OMATPES (a learned potential that was trained on r²SCAN), at its own relaxed structure and not DFT's", "program": "UPET 0.3.1; MACE 0.3.16; ASE 3.30", "calculation": "a look by learned potentials", "values": {"volume": 20.74}, "vCPU_hours": 0.63, "longest_run": "The learned potentials MACE-MPA-0, PET-MAD, PET-OMat and PET-OMATPES, relaxation in each (16 atoms): 46 s on 4 vCPUs (AMD EPYC)", "time_is_shared_with": ["PET-MAD", "PET-OMat", "MACE-MPA-0"]}], "the local density approximation": [{"method": "LDA", "program": "our DFT code", "values": {"volume": 19.34, "a": 3.382}, "vCPU_hours": 0.12, "longest_run": "Our DFT code, LDA single point (4 atoms, 1,024 k-points, spin-polarised, light settings): 18 s on 4 vCPUs (Intel Xeon)"}], "GGAs": [{"method": "BLYP", "program": "our DFT code", "values": {"volume": 21.93, "a": 3.527}, "vCPU_hours": 0.087, "longest_run": "Our DFT code, BLYP single point (4 atoms, 864 k-points, spin-polarised, light settings): 18 s on 4 vCPUs (Intel Xeon)"}, {"method": "PBE", "program": "VASP 6.6.1", "values": {"volume": 21.12, "a": 3.482}}, {"method": "PBE", "program": "our DFT code", "values": {"volume": 21.1, "a": 3.482}, "vCPU_hours": 0.091, "longest_run": "Our DFT code, PBE single point (4 atoms, 864 k-points, spin-polarised, light settings): 20 s on 4 vCPUs (Intel Xeon)"}, {"method": "PBEsol", "program": "our DFT code", "values": {"volume": 20.08, "a": 3.425}, "vCPU_hours": 0.078, "longest_run": "Our DFT code, PBEsol relaxation (2 atoms, 5,324 k-points, 4 steps): 10 s on 4 vCPUs (AMD EPYC)"}, {"method": "PBEsol", "program": "VASP 6.6.1", "values": {"volume": 20.11, "a": 3.426}}, {"method": "revPBE", "program": "our DFT code", "values": {"volume": 21.64, "a": 3.511}, "vCPU_hours": 0.098, "longest_run": "Our DFT code, revPBE relaxation (2 atoms, 5,324 k-points, 4 steps): 27 s on 4 vCPUs (Intel Xeon)"}, {"method": "RPBE", "program": "our DFT code", "values": {"volume": 21.85, "a": 3.522}, "vCPU_hours": 0.096, "longest_run": "Our DFT code, RPBE single point (4 atoms, 9×9×9 k-mesh, spin-polarised, light settings): 10 s on 4 vCPUs (Intel Xeon)"}], "GGAs with dispersion forces": [{"method": "BEEF-vdW", "program": "VASP 6.6.1", "values": {"volume": 21.38, "a": 3.497}}, {"method": "optB86b-vdW", "program": "VASP 6.6.1", "values": {"volume": 20.5, "a": 3.448}}, {"method": "PBE+D3", "program": "our DFT code", "values": {"volume": 20.14, "a": 3.428}, "vCPU_hours": 0.074, "longest_run": "Our DFT code, PBE+D3 relaxation (2 atoms, 5,324 k-points, 4 steps): 8 s on 4 vCPUs (AMD EPYC)"}, {"method": "rev-vdW-DF2", "program": "VASP 6.6.1", "values": {"volume": 20.6, "a": 3.454}}, {"method": "revPBE+D3", "program": "our DFT code", "values": {"volume": 19.81, "a": 3.409}, "vCPU_hours": 0.087, "longest_run": "Our DFT code, revPBE+D3 relaxation (2 atoms, 2,000 k-points, 6 steps): 19 s on 4 vCPUs (Intel Xeon)"}, {"method": "rVV10", "program": "VASP 6.6.1", "values": {"volume": 21.25, "a": 3.49}}, {"method": "vdW-DF-cx", "program": "VASP 6.6.1", "values": {"volume": 20.39, "a": 3.442}}, {"method": "vdW-DF2", "program": "VASP 6.6.1", "values": {"volume": 22.42, "a": 3.552}}, {"method": "vdW-DF3-opt2", "program": "VASP 6.6.1", "values": {"volume": 20.49, "a": 3.448}}], "meta-GGAs": [{"method": "LAK", "program": "VASP 6.6.1", "values": {"volume": 21.97, "a": 3.529}}, {"method": "MS2", "program": "VASP 6.6.1", "values": {"volume": 20.61, "a": 3.454}}, {"method": "revTPSS", "program": "VASP 6.6.1", "values": {"volume": 20.34, "a": 3.439}}, {"method": "r²SCAN", "program": "our DFT code", "values": {"volume": 20.77, "a": 3.463}, "vCPU_hours": 0.099, "longest_run": "Our DFT code, r²SCAN single point (4 atoms, 864 k-points, spin-polarised, light settings): 12 s on 4 vCPUs (AMD EPYC)"}, {"method": "r²SCAN", "program": "VASP 6.6.1", "values": {"volume": 20.79, "a": 3.464}}, {"method": "r²SCAN", "program": "ABINIT 10.8.3", "values": {"volume": 20.8, "a": 3.465}}, {"method": "r²SCAN+D3", "program": "our DFT code", "values": {"volume": 20.32, "a": 3.438}, "vCPU_hours": 0.087, "longest_run": "Our DFT code, r²SCAN+D3 relaxation (2 atoms, 5,324 k-points, 4 steps): 12 s on 4 vCPUs (AMD EPYC)"}, {"method": "r²SCAN+D4", "program": "our DFT code", "values": {"volume": 20.55, "a": 3.451}, "vCPU_hours": 0.12, "longest_run": "Our DFT code, r²SCAN+D4 single point (4 atoms, 864 k-points, spin-polarised, light settings): 20 s on 4 vCPUs (Intel Xeon)"}, {"method": "r²SCAN+rVV10", "program": "our DFT code", "values": {"volume": 20.49, "a": 3.448}, "vCPU_hours": 0.11, "longest_run": "Our DFT code, r²SCAN+rVV10 relaxation (2 atoms, 5,324 k-points, 2 steps): 24 s on 4 vCPUs (Intel Xeon)"}, {"method": "SCAN", "program": "VASP 6.6.1", "values": {"volume": 20.57, "a": 3.452}}], "hybrid functionals": [{"method": "B3LYP", "program": "our DFT code", "values": {"volume": 21.78, "a": 3.518}, "vCPU_hours": 0.84, "longest_run": "Our DFT code, B3LYP relaxation (2 atoms, 11×11×11 k-mesh, 5 steps): 2.8 min on 16 vCPUs (AMD EPYC)"}, {"method": "HSE06", "program": "our DFT code", "values": {"volume": 21.3, "a": 3.493}, "vCPU_hours": 0.45, "longest_run": "Our DFT code, HSE06 relaxation (2 atoms, 11×11×11 k-mesh, 4 steps): 77 s on 16 vCPUs (AMD EPYC)"}, {"method": "HSE06+D3", "program": "our DFT code", "values": {"volume": 19.94, "a": 3.417}, "vCPU_hours": 0.52, "longest_run": "Our DFT code, HSE06+D3 relaxation (2 atoms, 1,024 k-points, 4 steps): 91 s on 16 vCPUs (Intel Xeon)"}, {"method": "HSEsol", "program": "our DFT code", "values": {"volume": 20.52, "a": 3.449}, "vCPU_hours": 0.65, "longest_run": "Our DFT code, HSEsol relaxation (2 atoms, 11×11×11 k-mesh, 4 steps): 2.0 min on 16 vCPUs (Intel Xeon)"}, {"method": "PBE0", "program": "our DFT code", "values": {"volume": 21.24, "a": 3.489}, "vCPU_hours": 0.77, "longest_run": "Our DFT code, PBE0 relaxation (2 atoms, 11×11×11 k-mesh, 4 steps): 2.4 min on 16 vCPUs (Intel Xeon)"}, {"method": "r²SCAN0", "program": "our DFT code", "values": {"volume": 21.08, "a": 3.48}, "vCPU_hours": 0.69, "longest_run": "Our DFT code, r²SCAN0 relaxation (2 atoms, 11×11×11 k-mesh, 4 steps): 2.2 min on 16 vCPUs (Intel Xeon)"}, {"method": "r²SCANh", "program": "our DFT code", "values": {"volume": 20.86, "a": 3.468}, "vCPU_hours": 0.48, "longest_run": "Our DFT code, r²SCANh relaxation (2 atoms, 11×11×11 k-mesh, 4 steps): 85 s on 16 vCPUs (AMD EPYC)"}]}, "without_a_value": [{"methods": ["AM05 in VASP"], "why": "Our set-up doesn't run it."}, {"methods": ["optB88-vdW in VASP"], "why": "Our set-up doesn't run it."}, {"methods": ["r²SCAN-L in VASP"], "why": "Our set-up doesn't run it."}, {"methods": ["OFR2 in VASP"], "why": "Our set-up doesn't run it."}]}